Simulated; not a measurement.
{"material": "MgAu on InGaAs₂(001)", "family": "metallic compounds on III–V and II–VI semiconductors", "design": {"semiconductor": "InGaAs2", "face": "(001)", "contact": "MgAu"}, "name": "MgAu on InGaAs₂(001)", "semiconductor": "InGaAs2", "semiconductor_face": "(001)", "contact": "MgAu", "contact_structure": "relaxed from COD 1510230", "contact_space_group": "Pm-3m", "spin": "none, so any magnetic order is left out", "terminating_element": null, "segregated_element": null, "method": "Periodic cells of alternating semiconductor and contact, each with two interfaces and its own orientation of the contact, which takes the strain. The learned potential PET-MAD chose each cell's endings and arrangement. Our DFT code then relaxed all but the semiconductor's middle in r²SCAN (PAW, 480 eV). A barrier joins r²SCAN's Fermi level to the bulk's HSE06 band edges through the electrostatic potential in that middle, with spin–orbit coupling in the valence edge. It and the interface energy are means of the cell's two interfaces. The interface energy is against the bulk semiconductor and the strained contact, whose strain energy is the learned potential's, at the chemical potentials given, which are in the middle of any range that is left free, and against the pure element for any added atoms. That with no reservoir has each cell at the potentials that favour it least, of those that the two crystals allow with the difference between the two mixed elements held as given. A relaxation has settled once its forces are under 0.12 eV/Å and the next step promises under 0.03 eV, or once they are under 0.35 eV/Å and two steps have gained under 0.03 eV.", "check_against_measurements": {"summary": "This method failed its comparison with measurements on such contacts. Against 47 published barriers of cleanly laid contacts on III–V crystals, nearly all pure metals and two on an antimony-covered face, it was 0.30 eV off (root mean square), and 0.19 eV too low on average. The difference between two contacts on one crystal was 0.22 eV off, which is worse than the 0.17 eV of predicting none, though the difference between two semiconductors under one metal did beat that. These compounds, the ordered alloys and interface energies are unchecked. So these values are this method's, and aren't known to be a real contact's.", "properties": {}}, "notes": ["arsenic's chemical potential is against its layers as r²SCAN relaxed them, which lie much further apart than in grey arsenic", "every interface is clean and at 0 K; the search lets the outer 3 to 4 Å of each crystal mix, which for a reactive metal can take up most or all of the contact, as that may be only 11 Å thick", "the search is short and can miss the lowest arrangement, and the barriers have no image lowering or band bending", "the k-mesh is shifted to leave out the zone's centre, so states at a band's very edge aren't sampled; a negative barrier means that the Fermi level lies in the band, and its size is rough", "VASP supplied the band edges' small steps from the k-mesh to the true extrema, and the spin–orbit shift", "the two mixed elements' chemical potentials differ as the energies of formation of InAs and GaAs do, or as nearly as the contact allows", "InGaAs₂ is an ordered crystal, which stands for the alloy with equal parts"], "caution": "Some of these results are doubtful; see the notes after them.", "electron_barrier_eV": -0.23, "hole_barrier_eV": 0.75, "hse06_band_gap_eV": 0.52, "interface_energy_J_per_m2": 0.72, "interface_energy_with_no_reservoir_J_per_m2": 1.31, "values_are": "means over the cells", "cells_without_a_result": 0, "barrier_standard_error_eV": 0.18, "barrier_standard_error_is": "from the difference between a cell's two interfaces", "chemical_potentials_against_the_elements_eV": {"In": -0.36, "Ga": -0.49, "As": -0.36, "Mg": -0.61, "Au": -0.61}, "cells": [{"contact_face": "(100)", "contact_strains_percent": [0.4, 0.4], "area_angstrom2": 86.3, "formula": "As45Au33Ga20In20Mg42", "electron_barrier_eV": -0.31, "hole_barrier_eV": 0.83, "interface_energy_J_per_m2": 0.66, "rough_electron_barriers_at_the_semiconductors_upper_and_lower_faces_from_the_field_in_its_middle_eV": [0.2, -0.82], "k_mesh": [4, 4, 1], "largest_force_eV_per_angstrom": 0.035, "relaxation_settled": true, "thickest_mixed_layer_angstrom": 1.5, "contact_atoms": 75, "contact_atoms_over_3.6_angstrom_from_the_semiconductors": 54, "structure_from_the_learned_potential": {"lattice_angstrom": [[4.154, 8.308, 0.0], [-8.308, 4.154, 0.0], [-4.141, 2.04, 41.001]], "species": ["Mg", "Mg", "Mg", "Mg", "Mg", "Mg", "Mg", "Mg", "Au", "Au", "Au", "Au", "Au", "Au", "Au", "Au", "Mg", "Mg", "Mg", "Mg", "Mg", "Mg", "Mg", "Mg", "As", "As", "As", "As", "As", "Mg", "Mg", "In", "In", "In", "In", "In", "As", "As", "As", "As", "As", "Ga", "Ga", "Ga", "Ga", "Ga", "As", "As", "As", "As", "As", "In", "In", "In", "In", "In", "As", "As", "As", "As", "As", "Ga", "Ga", "Ga", "Ga", "Ga", "As", "As", "As", "As", "As", "In", "In", "In", "In", "In", "As", "As", "As", "As", "As", "Ga", "Ga", "Ga", "Ga", "Ga", "As", "As", "As", "As", "As", "In", "In", "In", "In", "In", "As", "As", "As", "As", "As", "Ga", "Ga", "Ga", "Ga", "Ga", "As", "As", "As", "As", "As", "Au", "Mg", "Mg", "Mg", "Mg", "Mg", "Mg", "Mg", "Mg", "Au", "Au", "Au", "Au", "Au", "Au", "Au", "Au", "Mg", "Mg", "Mg", "Mg", "Mg", "Mg", "Mg", "Mg", "Au", "Au", "Au", "Au", "Au", "Au", "Au", "Au", "Mg", "Mg", "Mg", "Mg", "Mg", "Mg", "Mg", "Mg", "Au", "Au", "Au", "Au", "Au", "Au", "Au", "Au"], "cartesian_positions_angstrom": [[-2.036, 3.227, -17.332], [-6.295, 5.117, -17.331], [-1.135, 10.438, -17.329], [0.046, 7.373, -17.321], [-4.222, 9.277, -17.319], [-3.044, 6.216, -17.329], [1.091, 4.152, -17.304], [3.04, 8.345, -17.304], [-2.086, 8.324, -15.763], [-4.166, 4.172, -15.712], [-0.007, 2.094, -15.667], [-5.129, 7.128, -15.643], [0.952, 9.52, -15.647], [-3.279, 11.253, -15.598], [2.07, 6.243, -15.588], [-0.891, 5.396, -15.603], [-2.021, 3.208, -14.235], [-6.313, 5.131, -14.225], [3.093, 8.378, -14.175], [1.034, 4.118, -14.161], [-1.13, 10.483, -14.055], [-3.041, 6.165, -14.052], [-4.221, 9.159, -13.971], [0.053, 7.486, -13.97], [-2.082, 8.32, -12.4], [-2.268, 4.307, -11.89], [-6.016, 4.022, -11.885], [-5.95, 8.324, -11.892], [1.803, 8.302, -11.892], [4.145, 8.37, -10.831], [0.021, 4.106, -10.821], [-2.416, 2.159, -10.362], [-5.886, 6.168, -10.347], [-2.143, 6.522, -10.386], [-2.002, 10.115, -10.383], [2.083, 6.238, -10.243], [0.002, 2.08, -8.905], [-0.053, 6.201, -8.736], [-4.091, 10.424, -8.734], [-4.043, 6.278, -8.588], [-0.095, 10.347, -8.592], [-4.149, 4.158, -7.269], [-4.16, 8.35, -7.264], [0.027, 0.021, -7.315], [-0.018, 4.14, -7.315], [0.013, 8.276, -7.266], [-6.229, 4.177, -5.947], [2.057, 4.158, -5.96], [2.106, 8.305, -5.961], [-2.07, 4.132, -5.946], [-2.073, 8.309, -5.934], [-2.077, 10.385, -4.323], [-6.231, 6.231, -4.323], [2.077, 6.231, -4.323], [-2.077, 2.077, -4.323], [-2.077, 6.231, -4.323], [-4.154, 2.077, -2.726], [-4.154, 6.231, -2.726], [-4.154, 10.385, -2.726], [0.0, 2.077, -2.726], [0.0, 6.231, -2.726], [-4.154, 4.154, -1.363], [-4.154, 8.308, -1.363], [0.0, 0.0, -1.363], [0.0, 4.154, -1.363], [0.0, 8.308, -1.363], [-6.231, 4.154, 0.0], [2.077, 4.154, 0.0], [2.077, 8.308, 0.0], [-2.077, 4.154, 0.0], [-2.077, 8.308, 0.0], [-2.077, 10.385, 1.597], [-6.231, 6.231, 1.597], [2.077, 6.231, 1.597], [-2.077, 2.077, 1.597], [-2.077, 6.231, 1.597], [-4.154, 2.077, 3.195], [-4.154, 6.231, 3.195], [-4.154, 10.385, 3.195], [0.0, 2.077, 3.195], [0.0, 6.231, 3.195], [-4.154, 4.154, 4.557], [-4.154, 8.308, 4.557], [0.0, 0.0, 4.557], [0.0, 4.154, 4.557], [0.0, 8.308, 4.557], [-6.237, 4.162, 5.926], [2.073, 4.163, 5.924], [2.082, 8.291, 5.924], [-2.071, 4.135, 5.927], [-2.077, 8.304, 5.924], [-2.121, 10.389, 7.513], [-2.038, 6.218, 7.513], [-6.232, 6.249, 7.525], [-2.081, 2.049, 7.528], [2.075, 6.227, 7.542], [-0.037, 10.395, 9.088], [-4.122, 6.2, 9.086], [-0.001, 2.068, 9.123], [0.013, 6.254, 9.17], [-4.171, 10.345, 9.17], [-4.154, 4.142, 10.478], [-4.049, 8.227, 10.489], [-0.108, 8.367, 10.495], [-0.037, 4.149, 10.505], [-8.274, 4.142, 10.508], [-6.179, 7.906, 11.843], [2.023, 8.698, 11.842], [-2.11, 4.314, 11.858], [-6.2, 3.967, 11.858], [-2.081, 8.294, 12.162], [2.076, 6.224, 12.392], [-2.867, 6.102, 13.672], [-1.296, 10.485, 13.674], [-6.256, 5.493, 13.859], [-2.068, 2.795, 13.863], [-4.188, 9.262, 13.871], [0.026, 7.325, 13.874], [3.128, 8.219, 14.134], [1.013, 4.218, 14.134], [-4.161, 4.141, 15.385], [-0.005, 2.062, 15.522], [0.755, 9.423, 15.493], [-4.915, 7.166, 15.492], [-3.157, 11.386, 15.574], [-1.006, 5.202, 15.576], [-2.08, 8.293, 15.573], [2.077, 6.215, 15.704], [-6.19, 5.185, 17.134], [-2.127, 3.093, 17.135], [-1.12, 10.43, 17.201], [-3.042, 6.156, 17.202], [-0.03, 7.268, 17.195], [-4.127, 9.317, 17.196], [3.015, 8.369, 17.198], [1.133, 4.063, 17.197], [-5.079, 7.215, 18.824], [-4.157, 4.137, 18.848], [-0.975, 5.093, 18.801], [-0.002, 2.061, 18.756], [-3.182, 11.489, 18.804], [-2.077, 8.291, 18.895], [0.921, 9.367, 18.823], [2.077, 6.215, 18.797], [-6.221, 5.218, 20.436], [-1.112, 10.421, 20.46], [-2.091, 3.055, 20.435], [3.052, 8.336, 20.423], [-4.139, 9.385, 20.429], [-3.045, 6.16, 20.458], [-0.015, 7.195, 20.428], [1.1, 4.093, 20.422], [-5.071, 7.3, 22.051], [-4.153, 4.134, 22.11], [-0.991, 5.057, 22.071], [0.0, 2.06, 22.067], [-3.163, 11.521, 22.075], [-2.075, 8.286, 22.07], [0.917, 9.277, 22.052], [2.078, 6.213, 22.009]]}, "structure_relaxed_in_r2scan": {"lattice_angstrom": [[4.154, 8.308, 0.0], [-8.308, 4.154, 0.0], [-4.144, 2.044, 40.914]], "species": ["Mg", "Mg", "Mg", "Mg", "Mg", "Mg", "Mg", "Mg", "Au", "Au", "Au", "Au", "Au", "Au", "Au", "Au", "Mg", "Mg", "Mg", "Mg", "Mg", "Mg", "Mg", "Mg", "As", "As", "As", "As", "As", "Mg", "Mg", "In", "In", "In", "In", "In", "As", "As", "As", "As", "As", "Ga", "Ga", "Ga", "Ga", "Ga", "As", "As", "As", "As", "As", "In", "In", "In", "In", "In", "As", "As", "As", "As", "As", "Ga", "Ga", "Ga", "Ga", "Ga", "As", "As", "As", "As", "As", "In", "In", "In", "In", "In", "As", "As", "As", "As", "As", "Ga", "Ga", "Ga", "Ga", "Ga", "As", "As", "As", "As", "As", "In", "In", "In", "In", "In", "As", "As", "As", "As", "As", "Ga", "Ga", "Ga", "Ga", "Ga", "As", "As", "As", "As", "As", "Au", "Mg", "Mg", "Mg", "Mg", "Mg", "Mg", "Mg", "Mg", "Au", "Au", "Au", "Au", "Au", "Au", "Au", "Au", "Mg", "Mg", "Mg", "Mg", "Mg", "Mg", "Mg", "Mg", "Au", "Au", "Au", "Au", "Au", "Au", "Au", "Au", "Mg", "Mg", "Mg", "Mg", "Mg", "Mg", "Mg", "Mg", "Au", "Au", "Au", "Au", "Au", "Au", "Au", "Au"], "cartesian_positions_angstrom": [[-2.03, 3.211, -17.324], [-6.299, 5.129, -17.324], [-1.133, 10.434, -17.33], [0.044, 7.364, -17.307], [-4.218, 9.282, -17.307], [-3.043, 6.216, -17.329], [1.088, 4.141, -17.291], [3.045, 8.353, -17.291], [-2.087, 8.324, -15.786], [-4.165, 4.172, -15.731], [-0.008, 2.093, -15.666], [-5.122, 7.132, -15.659], [0.943, 9.515, -15.661], [-3.258, 11.255, -15.613], [2.068, 6.244, -15.59], [-0.917, 5.393, -15.614], [-2.022, 3.204, -14.25], [-6.309, 5.133, -14.244], [3.089, 8.378, -14.182], [1.041, 4.116, -14.174], [-1.121, 10.479, -14.08], [-3.053, 6.169, -14.08], [-4.218, 9.166, -13.984], [0.048, 7.48, -13.984], [-2.082, 8.319, -12.404], [-2.286, 4.264, -11.88], [-6.01, 4.062, -11.879], [-5.951, 8.35, -11.882], [1.794, 8.281, -11.88], [4.142, 8.394, -10.875], [0.016, 4.085, -10.86], [-2.43, 2.133, -10.346], [-5.874, 6.191, -10.342], [-2.148, 6.49, -10.418], [-2.004, 10.144, -10.416], [2.08, 6.238, -10.218], [0.001, 2.08, -8.878], [-0.069, 6.21, -8.707], [-4.082, 10.414, -8.705], [-4.028, 6.271, -8.564], [-0.12, 10.353, -8.566], [-4.152, 4.157, -7.26], [-4.156, 8.347, -7.257], [0.025, 0.017, -7.321], [-0.02, 4.144, -7.321], [0.007, 8.276, -7.258], [-6.236, 4.175, -5.932], [2.059, 4.158, -5.948], [2.1, 8.306, -5.949], [-2.069, 4.135, -5.932], [-2.075, 8.309, -5.913], [-2.077, 10.385, -4.323], [-6.231, 6.231, -4.323], [2.077, 6.231, -4.323], [-2.077, 2.077, -4.323], [-2.077, 6.231, -4.323], [-4.154, 2.077, -2.726], [-4.154, 6.231, -2.726], [-4.154, 10.385, -2.726], [0.0, 2.077, -2.726], [0.0, 6.231, -2.726], [-4.154, 4.154, -1.363], [-4.154, 8.308, -1.363], [0.0, 0.0, -1.363], [0.0, 4.154, -1.363], [0.0, 8.308, -1.363], [-6.231, 4.154, 0.0], [2.077, 4.154, 0.0], [2.077, 8.308, 0.0], [-2.077, 4.154, 0.0], [-2.077, 8.308, 0.0], [-2.077, 10.385, 1.597], [-6.231, 6.231, 1.597], [2.077, 6.231, 1.597], [-2.077, 2.077, 1.597], [-2.077, 6.231, 1.597], [-4.154, 2.077, 3.195], [-4.154, 6.231, 3.195], [-4.154, 10.385, 3.195], [0.0, 2.077, 3.195], [0.0, 6.231, 3.195], [-4.154, 4.154, 4.557], [-4.154, 8.308, 4.557], [0.0, 0.0, 4.557], [0.0, 4.154, 4.557], [0.0, 8.308, 4.557], [-6.235, 4.166, 5.918], [2.073, 4.168, 5.913], [2.081, 8.288, 5.913], [-2.074, 4.135, 5.918], [-2.077, 8.305, 5.905], [-2.106, 10.384, 7.516], [-2.05, 6.225, 7.516], [-6.23, 6.258, 7.532], [-2.08, 2.043, 7.533], [2.076, 6.227, 7.56], [-0.031, 10.397, 9.09], [-4.125, 6.206, 9.09], [-0.001, 2.071, 9.116], [-0.004, 6.266, 9.156], [-4.152, 10.338, 9.156], [-4.154, 4.147, 10.498], [-4.058, 8.234, 10.517], [-0.098, 8.368, 10.518], [-0.054, 4.162, 10.507], [-8.256, 4.133, 10.507], [-6.209, 7.926, 11.822], [2.054, 8.672, 11.823], [-2.116, 4.316, 11.848], [-6.194, 3.972, 11.846], [-2.078, 8.297, 12.182], [2.076, 6.222, 12.413], [-2.859, 6.086, 13.687], [-1.301, 10.506, 13.685], [-6.249, 5.51, 13.843], [-2.065, 2.77, 13.84], [-4.171, 9.259, 13.921], [0.012, 7.328, 13.922], [3.138, 8.24, 14.149], [1.011, 4.195, 14.146], [-4.157, 4.139, 15.38], [-0.003, 2.064, 15.522], [0.749, 9.436, 15.502], [-4.907, 7.152, 15.503], [-3.17, 11.345, 15.595], [-0.988, 5.241, 15.595], [-2.079, 8.293, 15.639], [2.076, 6.215, 15.68], [-6.199, 5.174, 17.137], [-2.114, 3.103, 17.137], [-1.113, 10.442, 17.214], [-3.045, 6.142, 17.214], [-0.004, 7.279, 17.208], [-4.152, 9.306, 17.209], [3.014, 8.368, 17.206], [1.137, 4.064, 17.205], [-5.1, 7.22, 18.8], [-4.155, 4.138, 18.818], [-0.967, 5.112, 18.77], [-0.002, 2.061, 18.727], [-3.19, 11.471, 18.771], [-2.077, 8.292, 18.859], [0.943, 9.363, 18.801], [2.076, 6.215, 18.791], [-6.223, 5.206, 20.405], [-1.11, 10.421, 20.434], [-2.088, 3.069, 20.404], [3.053, 8.339, 20.396], [-4.142, 9.371, 20.409], [-3.046, 6.162, 20.434], [-0.013, 7.211, 20.409], [1.1, 4.091, 20.395], [-5.077, 7.282, 22.022], [-4.155, 4.137, 22.062], [-0.989, 5.089, 22.033], [-0.0, 2.061, 22.017], [-3.168, 11.493, 22.034], [-2.077, 8.29, 22.051], [0.92, 9.3, 22.023], [2.077, 6.214, 21.967]]}}, {"contact_face": "(100)", "contact_strains_percent": [-5.3, -5.3], "area_angstrom2": 86.3, "formula": "As45Au37Ga20In20Mg46", "electron_barrier_eV": -0.46, "hole_barrier_eV": 0.98, "interface_energy_J_per_m2": 0.72, "rough_electron_barriers_at_the_semiconductors_upper_and_lower_faces_from_the_field_in_its_middle_eV": [-0.39, -0.53], "k_mesh": [4, 4, 1], "largest_force_eV_per_angstrom": 0.047, "relaxation_settled": true, "thickest_mixed_layer_angstrom": 1.6, "contact_atoms": 83, "contact_atoms_over_3.6_angstrom_from_the_semiconductors": 64, "structure_from_the_learned_potential": {"lattice_angstrom": [[4.154, 8.308, 0.0], [-8.308, 4.154, 0.0], [-1.676, 2.854, 42.253]], "species": ["Au", "Au", "Au", "Au", "Au", "Au", "Au", "Au", "Au", "Mg", "Mg", "Mg", "Mg", "Mg", "Mg", "Mg", "Mg", "Mg", "Au", "As", "As", "As", "As", "As", "Mg", "In", "In", "In", "In", "In", "As", "As", "As", "As", "As", "Ga", "Ga", "Ga", "Ga", "Ga", "As", "As", "As", "As", "As", "In", "In", "In", "In", "In", "As", "As", "As", "As", "As", "Ga", "Ga", "Ga", "Ga", "Ga", "As", "As", "As", "As", "As", "In", "In", "In", "In", "In", "As", "As", "As", "As", "As", "Ga", "Ga", "Ga", "Ga", "Ga", "As", "As", "As", "As", "As", "In", "In", "In", "In", "In", "As", "As", "As", "As", "As", "Ga", "Ga", "Ga", "Ga", "Ga", "Mg", "As", "As", "As", "As", "As", "Mg", "Mg", "Mg", "Mg", "Mg", "Mg", "Mg", "Mg", "Au", "Au", "Au", "Au", "Au", "Au", "Au", "Au", "Au", "Mg", "Mg", "Mg", "Mg", "Mg", "Mg", "Mg", "Mg", "Mg", "Au", "Au", "Au", "Au", "Au", "Au", "Au", "Au", "Au", "Mg", "Mg", "Mg", "Mg", "Mg", "Mg", "Mg", "Mg", "Mg", "Au", "Au", "Au", "Au", "Au", "Au", "Au", "Au", "Au", "Mg", "Mg", "Mg", "Mg", "Mg", "Mg", "Mg", "Mg", "Mg"], "cartesian_positions_angstrom": [[-3.769, 3.93, -16.0], [1.755, 8.198, -15.912], [-5.214, 8.254, -15.828], [-1.069, 2.508, -15.746], [-0.902, 9.504, -15.763], [-6.694, 5.448, -15.848], [-2.353, 6.897, -15.821], [-3.91, 10.951, -15.679], [0.391, 5.608, -15.674], [-5.83, 3.305, -14.337], [-1.801, 4.77, -14.334], [-3.038, 2.007, -13.962], [2.42, 6.099, -13.92], [-4.566, 6.089, -14.315], [0.92, 3.43, -14.156], [-0.279, 7.6, -13.878], [-0.21, 0.486, -13.89], [-3.11, 8.858, -14.105], [-3.984, 4.184, -12.461], [1.925, 8.284, -12.228], [-6.235, 8.351, -11.914], [-6.475, 4.28, -11.946], [-1.533, 3.989, -11.869], [-1.844, 8.321, -11.839], [-4.064, 8.307, -10.628], [1.917, 6.364, -10.334], [-1.954, 6.081, -10.321], [-1.927, 10.543, -10.33], [-2.084, 1.91, -10.327], [-6.374, 6.257, -10.232], [-4.159, 10.381, -8.798], [-4.143, 6.252, -8.754], [-0.013, 6.256, -8.602], [-4.111, 2.098, -8.669], [-0.076, 2.041, -8.629], [-4.124, 4.157, -7.293], [-4.156, 8.329, -7.302], [0.008, -0.018, -7.279], [0.005, 4.149, -7.274], [-0.015, 8.337, -7.264], [-6.212, 4.147, -5.955], [2.087, 4.147, -5.943], [2.08, 8.299, -5.935], [-2.069, 4.168, -5.932], [-2.093, 8.318, -5.937], [-2.077, 10.385, -4.323], [-6.231, 6.231, -4.323], [2.077, 6.231, -4.323], [-2.077, 2.077, -4.323], [-2.077, 6.231, -4.323], [-4.154, 2.077, -2.726], [-4.154, 6.231, -2.726], [-4.154, 10.385, -2.726], [0.0, 2.077, -2.726], [0.0, 6.231, -2.726], [-4.154, 4.154, -1.363], [-4.154, 8.308, -1.363], [0.0, 0.0, -1.363], [0.0, 4.154, -1.363], [0.0, 8.308, -1.363], [-6.231, 4.154, 0.0], [2.077, 4.154, 0.0], [2.077, 8.308, 0.0], [-2.077, 4.154, 0.0], [-2.077, 8.308, 0.0], [-2.077, 10.385, 1.597], [-6.231, 6.231, 1.597], [2.077, 6.231, 1.597], [-2.077, 2.077, 1.597], [-2.077, 6.231, 1.597], [-4.154, 2.077, 3.195], [-4.154, 6.231, 3.195], [-4.154, 10.385, 3.195], [0.0, 2.077, 3.195], [0.0, 6.231, 3.195], [-4.154, 4.154, 4.557], [-4.154, 8.308, 4.557], [0.0, 0.0, 4.557], [0.0, 4.154, 4.557], [0.0, 8.308, 4.557], [-6.232, 4.144, 5.953], [2.074, 4.174, 5.933], [2.084, 8.292, 5.939], [-2.084, 4.147, 5.927], [-2.071, 8.294, 5.944], [-6.222, 6.25, 7.495], [-2.11, 2.072, 7.497], [2.136, 6.235, 7.545], [-2.106, 10.367, 7.533], [-2.117, 6.206, 7.518], [-0.001, 6.211, 9.053], [-4.118, 10.309, 9.207], [-4.186, 6.267, 9.133], [-0.0, 2.083, 9.163], [-4.184, 2.095, 9.223], [-0.059, 8.177, 10.504], [-4.081, 12.394, 10.51], [0.14, 4.266, 10.536], [-4.3, 4.308, 10.589], [-4.141, 8.233, 10.64], [-2.083, 2.151, 10.868], [2.054, 8.147, 11.877], [-2.002, 8.26, 12.062], [-2.066, 4.457, 11.89], [2.089, 4.034, 12.058], [-6.319, 4.182, 12.079], [-5.76, 10.264, 13.491], [-7.259, 6.305, 13.67], [-2.103, 10.376, 13.7], [-0.923, 6.225, 13.734], [-4.674, 4.779, 14.04], [-3.685, 7.723, 14.029], [-1.982, 3.357, 14.225], [0.893, 8.905, 14.107], [-1.037, 1.27, 15.571], [-4.241, 2.638, 15.561], [-4.106, 9.845, 15.587], [-1.34, 8.286, 15.708], [-5.529, 6.837, 15.772], [0.218, 4.161, 15.552], [-2.729, 5.624, 15.709], [-6.868, 4.094, 15.739], [1.39, 6.831, 15.777], [-2.024, 10.354, 17.514], [0.791, 8.99, 17.43], [-4.806, 11.754, 17.528], [-3.417, 7.645, 17.475], [-0.658, 6.18, 17.465], [-6.148, 8.962, 17.496], [-4.78, 4.771, 17.464], [-1.995, 3.412, 17.344], [-7.553, 6.217, 17.523], [-6.848, 4.137, 19.313], [-4.055, 2.733, 19.214], [-1.331, 1.394, 19.239], [-4.09, 9.67, 19.234], [-1.312, 8.269, 19.27], [1.403, 6.892, 19.212], [-5.459, 6.868, 19.236], [-2.711, 5.49, 19.206], [0.026, 4.125, 19.241], [-2.02, 10.349, 21.044], [0.762, 8.952, 21.039], [-4.808, 11.734, 21.028], [-3.406, 7.583, 21.042], [-0.631, 6.196, 21.048], [-6.176, 8.972, 21.023], [-4.765, 4.826, 21.064], [-2.009, 3.446, 21.064], [-7.551, 6.225, 21.061], [-6.885, 4.131, 22.826], [-4.087, 2.713, 22.78], [-1.317, 1.331, 22.834], [-4.125, 9.657, 22.856], [-1.327, 8.265, 22.84], [1.451, 6.868, 22.871], [-5.481, 6.923, 22.861], [-2.681, 5.534, 22.868], [0.082, 4.15, 22.868], [-2.011, 10.359, 24.557], [0.747, 8.97, 24.592], [-4.774, 11.769, 24.649], [-3.356, 7.597, 24.656], [-0.657, 6.249, 24.675], [-6.174, 8.977, 24.682], [-4.766, 4.782, 24.529], [-2.017, 3.397, 24.57], [-7.598, 6.185, 24.638]]}, "structure_relaxed_in_r2scan": {"lattice_angstrom": [[4.154, 8.308, 0.0], [-8.308, 4.154, 0.0], [-1.681, 2.861, 42.204]], "species": ["Au", "Au", "Au", "Au", "Au", "Au", "Au", "Au", "Au", "Mg", "Mg", "Mg", "Mg", "Mg", "Mg", "Mg", "Mg", "Mg", "Au", "As", "As", "As", "As", "As", "Mg", "In", "In", "In", "In", "In", "As", "As", "As", "As", "As", "Ga", "Ga", "Ga", "Ga", "Ga", "As", "As", "As", "As", "As", "In", "In", "In", "In", "In", "As", "As", "As", "As", "As", "Ga", "Ga", "Ga", "Ga", "Ga", "As", "As", "As", "As", "As", "In", "In", "In", "In", "In", "As", "As", "As", "As", "As", "Ga", "Ga", "Ga", "Ga", "Ga", "As", "As", "As", "As", "As", "In", "In", "In", "In", "In", "As", "As", "As", "As", "As", "Ga", "Ga", "Ga", "Ga", "Ga", "Mg", "As", "As", "As", "As", "As", "Mg", "Mg", "Mg", "Mg", "Mg", "Mg", "Mg", "Mg", "Au", "Au", "Au", "Au", "Au", "Au", "Au", "Au", "Au", "Mg", "Mg", "Mg", "Mg", "Mg", "Mg", "Mg", "Mg", "Mg", "Au", "Au", "Au", "Au", "Au", "Au", "Au", "Au", "Au", "Mg", "Mg", "Mg", "Mg", "Mg", "Mg", "Mg", "Mg", "Mg", "Au", "Au", "Au", "Au", "Au", "Au", "Au", "Au", "Au", "Mg", "Mg", "Mg", "Mg", "Mg", "Mg", "Mg", "Mg", "Mg"], "cartesian_positions_angstrom": [[-3.758, 3.953, -16.026], [1.756, 8.189, -15.942], [-5.201, 8.246, -15.858], [-1.055, 2.488, -15.731], [-0.902, 9.491, -15.767], [-6.668, 5.456, -15.854], [-2.36, 6.883, -15.841], [-3.914, 10.959, -15.697], [0.405, 5.604, -15.677], [-5.829, 3.311, -14.361], [-1.78, 4.752, -14.336], [-3.066, 1.996, -14.013], [2.438, 6.096, -13.946], [-4.527, 6.086, -14.33], [0.942, 3.421, -14.172], [-0.288, 7.576, -13.88], [-0.194, 0.496, -13.883], [-3.089, 8.869, -14.131], [-4.002, 4.165, -12.424], [1.92, 8.289, -12.235], [-6.286, 8.366, -11.884], [-6.486, 4.229, -11.923], [-1.548, 4.044, -11.836], [-1.862, 8.307, -11.825], [-4.095, 8.324, -10.675], [1.892, 6.385, -10.345], [-1.979, 6.105, -10.294], [-1.922, 10.508, -10.312], [-2.085, 1.925, -10.365], [-6.372, 6.236, -10.259], [-4.178, 10.378, -8.763], [-4.167, 6.252, -8.71], [-0.021, 6.264, -8.567], [-4.093, 2.092, -8.64], [-0.077, 2.051, -8.624], [-4.132, 4.157, -7.297], [-4.166, 8.329, -7.304], [0.011, -0.012, -7.291], [0.004, 4.146, -7.276], [-0.013, 8.342, -7.254], [-6.218, 4.147, -5.937], [2.081, 4.149, -5.924], [2.086, 8.302, -5.919], [-2.075, 4.166, -5.918], [-2.097, 8.319, -5.92], [-2.077, 10.385, -4.323], [-6.231, 6.231, -4.323], [2.077, 6.231, -4.323], [-2.077, 2.077, -4.323], [-2.077, 6.231, -4.323], [-4.154, 2.077, -2.726], [-4.154, 6.231, -2.726], [-4.154, 10.385, -2.726], [0.0, 2.077, -2.726], [0.0, 6.231, -2.726], [-4.154, 4.154, -1.363], [-4.154, 8.308, -1.363], [0.0, 0.0, -1.363], [0.0, 4.154, -1.363], [0.0, 8.308, -1.363], [-6.231, 4.154, 0.0], [2.077, 4.154, 0.0], [2.077, 8.308, 0.0], [-2.077, 4.154, 0.0], [-2.077, 8.308, 0.0], [-2.077, 10.385, 1.597], [-6.231, 6.231, 1.597], [2.077, 6.231, 1.597], [-2.077, 2.077, 1.597], [-2.077, 6.231, 1.597], [-4.154, 2.077, 3.195], [-4.154, 6.231, 3.195], [-4.154, 10.385, 3.195], [0.0, 2.077, 3.195], [0.0, 6.231, 3.195], [-4.154, 4.154, 4.557], [-4.154, 8.308, 4.557], [0.0, 0.0, 4.557], [0.0, 4.154, 4.557], [0.0, 8.308, 4.557], [-6.23, 4.138, 5.934], [2.077, 4.17, 5.919], [2.082, 8.302, 5.921], [-2.085, 4.138, 5.908], [-2.073, 8.302, 5.926], [-6.216, 6.242, 7.506], [-2.107, 2.07, 7.524], [2.146, 6.241, 7.547], [-2.102, 10.369, 7.554], [-2.111, 6.202, 7.509], [0.001, 6.22, 9.023], [-4.122, 10.302, 9.204], [-4.17, 6.256, 9.116], [0.006, 2.073, 9.135], [-4.175, 2.094, 9.226], [-0.055, 8.166, 10.519], [-4.086, 12.39, 10.528], [0.135, 4.263, 10.515], [-4.271, 4.309, 10.613], [-4.129, 8.215, 10.655], [-2.061, 2.142, 10.929], [2.06, 8.114, 11.858], [-1.994, 8.254, 12.062], [-2.022, 4.476, 11.869], [2.08, 4.033, 12.001], [-6.31, 4.199, 12.063], [-5.765, 10.221, 13.499], [-7.25, 6.337, 13.68], [-2.114, 10.385, 13.676], [-0.902, 6.219, 13.79], [-4.697, 4.777, 14.1], [-3.673, 7.715, 14.073], [-2.015, 3.375, 14.229], [0.925, 8.911, 14.122], [-1.049, 1.315, 15.625], [-4.274, 2.615, 15.538], [-4.084, 9.853, 15.568], [-1.325, 8.275, 15.778], [-5.538, 6.827, 15.808], [0.211, 4.163, 15.555], [-2.727, 5.643, 15.74], [-6.879, 4.12, 15.807], [1.367, 6.816, 15.765], [-2.016, 10.354, 17.522], [0.8, 8.999, 17.429], [-4.817, 11.755, 17.528], [-3.422, 7.652, 17.485], [-0.659, 6.177, 17.482], [-6.14, 8.973, 17.5], [-4.766, 4.754, 17.475], [-2.009, 3.411, 17.343], [-7.553, 6.213, 17.555], [-6.85, 4.131, 19.321], [-4.068, 2.724, 19.246], [-1.329, 1.401, 19.245], [-4.082, 9.684, 19.234], [-1.304, 8.264, 19.283], [1.392, 6.903, 19.211], [-5.458, 6.862, 19.234], [-2.714, 5.508, 19.206], [0.029, 4.12, 19.243], [-2.021, 10.348, 21.036], [0.765, 8.953, 21.034], [-4.81, 11.737, 21.012], [-3.41, 7.587, 21.033], [-0.623, 6.194, 21.043], [-6.171, 8.975, 20.998], [-4.766, 4.835, 21.054], [-2.006, 3.444, 21.05], [-7.544, 6.222, 21.053], [-6.873, 4.128, 22.792], [-4.089, 2.728, 22.757], [-1.316, 1.332, 22.8], [-4.12, 9.662, 22.821], [-1.333, 8.277, 22.804], [1.46, 6.87, 22.84], [-5.478, 6.936, 22.853], [-2.672, 5.528, 22.829], [0.086, 4.148, 22.844], [-2.013, 10.363, 24.522], [0.746, 8.973, 24.542], [-4.768, 11.771, 24.612], [-3.346, 7.595, 24.617], [-0.658, 6.252, 24.633], [-6.174, 8.986, 24.635], [-4.762, 4.793, 24.496], [-2.009, 3.4, 24.531], [-7.594, 6.182, 24.604]]}}, {"contact_face": "(110)", "contact_strains_percent": [0.4, -5.3], "area_angstrom2": 86.3, "formula": "As46Au32Ga20In20Mg36", "electron_barrier_eV": 0.08, "hole_barrier_eV": 0.44, "interface_energy_J_per_m2": 0.77, "rough_electron_barriers_at_the_semiconductors_upper_and_lower_faces_from_the_field_in_its_middle_eV": [0.24, -0.08], "k_mesh": [4, 4, 1], "largest_force_eV_per_angstrom": 0.037, "relaxation_settled": true, "thickest_mixed_layer_angstrom": 2.4, "contact_atoms": 68, "contact_atoms_over_3.6_angstrom_from_the_semiconductors": 44, "structure_from_the_learned_potential": {"lattice_angstrom": [[4.154, 8.308, 0.0], [-8.308, 4.154, 0.0], [-2.141, -0.098, 39.729]], "species": ["Mg", "Mg", "Mg", "Mg", "Mg", "Mg", "Au", "Au", "Au", "Au", "Au", "Au", "Au", "As", "Au", "Au", "Au", "Au", "Mg", "Mg", "Mg", "Mg", "Mg", "Mg", "Mg", "As", "As", "As", "As", "As", "In", "In", "In", "In", "In", "As", "As", "As", "As", "As", "Ga", "Ga", "Ga", "Ga", "Ga", "As", "As", "As", "As", "As", "In", "In", "In", "In", "In", "As", "As", "As", "As", "As", "Ga", "Ga", "Ga", "Ga", "Ga", "As", "As", "As", "As", "As", "In", "In", "In", "In", "In", "As", "As", "As", "As", "As", "Ga", "Ga", "Ga", "Ga", "Ga", "As", "As", "As", "As", "As", "In", "In", "In", "In", "In", "As", "As", "As", "As", "As", "Ga", "Ga", "Ga", "Ga", "Ga", "As", "As", "As", "As", "As", "Mg", "Mg", "Mg", "Mg", "Mg", "Au", "Au", "Au", "Au", "Au", "Au", "Au", "Au", "Mg", "Mg", "Au", "Mg", "Mg", "Mg", "Mg", "Au", "Au", "Au", "Au", "Au", "Au", "Mg", "Mg", "Mg", "Mg", "Mg", "Mg", "Au", "Au", "Au", "Au", "Au", "Au", "Mg", "Mg", "Mg", "Mg", "Mg", "Mg"], "cartesian_positions_angstrom": [[-4.78, 9.921, -16.904], [-1.329, 2.989, -16.818], [-1.972, 8.522, -16.793], [-4.041, 4.377, -16.773], [-6.831, 5.778, -16.784], [0.761, 7.196, -16.82], [1.113, 4.445, -16.6], [3.204, 8.488, -16.609], [-2.346, 11.334, -16.454], [-4.395, 7.149, -16.433], [-1.603, 5.73, -16.369], [0.402, 9.945, -16.351], [-3.506, 9.345, -14.615], [-0.012, 2.299, -14.536], [2.136, 6.437, -14.541], [-5.381, 5.054, -14.477], [-2.635, 3.663, -14.425], [-0.534, 7.748, -14.441], [-5.896, 7.739, -14.202], [-3.727, 12.131, -14.064], [1.803, 9.2, -14.089], [-3.005, 6.519, -14.054], [-1.042, 10.528, -14.021], [-0.22, 4.983, -13.859], [-4.459, 9.625, -12.159], [-2.031, 8.369, -12.07], [-5.396, 4.21, -11.895], [2.842, 8.183, -11.881], [-2.838, 4.109, -11.863], [1.532, 4.258, -11.781], [-1.998, 1.996, -10.338], [-2.177, 6.304, -10.332], [-6.232, 6.282, -10.307], [-1.931, 10.42, -10.25], [1.921, 6.362, -10.145], [-4.135, 10.376, -8.729], [0.023, 2.07, -8.678], [-4.051, 2.019, -8.645], [-4.185, 6.28, -8.658], [-0.139, 6.264, -8.634], [-4.135, 4.158, -7.315], [-4.149, 8.339, -7.286], [0.012, -0.011, -7.314], [0.001, 4.142, -7.294], [-0.023, 8.307, -7.226], [-6.218, 4.148, -5.948], [2.078, 4.166, -5.936], [2.09, 8.296, -5.932], [-2.073, 4.153, -5.935], [-2.096, 8.315, -5.903], [-2.077, 10.385, -4.323], [-6.231, 6.231, -4.323], [2.077, 6.231, -4.323], [-2.077, 2.077, -4.323], [-2.077, 6.231, -4.323], [-4.154, 2.077, -2.726], [-4.154, 6.231, -2.726], [-4.154, 10.385, -2.726], [0.0, 2.077, -2.726], [0.0, 6.231, -2.726], [-4.154, 4.154, -1.363], [-4.154, 8.308, -1.363], [0.0, 0.0, -1.363], [0.0, 4.154, -1.363], [0.0, 8.308, -1.363], [-6.231, 4.154, 0.0], [2.077, 4.154, 0.0], [2.077, 8.308, 0.0], [-2.077, 4.154, 0.0], [-2.077, 8.308, 0.0], [-2.077, 10.385, 1.597], [-6.231, 6.231, 1.597], [2.077, 6.231, 1.597], [-2.077, 2.077, 1.597], [-2.077, 6.231, 1.597], [-4.154, 2.077, 3.195], [-4.154, 6.231, 3.195], [-4.154, 10.385, 3.195], [0.0, 2.077, 3.195], [0.0, 6.231, 3.195], [-4.154, 4.154, 4.557], [-4.154, 8.308, 4.557], [0.0, 0.0, 4.557], [0.0, 4.154, 4.557], [0.0, 8.308, 4.557], [-6.233, 4.147, 5.933], [2.076, 4.134, 5.925], [2.078, 8.304, 5.916], [-2.072, 4.147, 5.921], [-2.078, 8.321, 5.929], [2.063, 6.222, 7.501], [-2.087, 6.233, 7.506], [-2.06, 2.067, 7.519], [-6.256, 6.219, 7.543], [-2.074, 10.389, 7.557], [-0.011, 6.215, 9.103], [-4.117, 2.093, 9.118], [-4.19, 10.405, 9.118], [-4.154, 6.214, 9.115], [-0.012, 2.043, 9.163], [-4.181, 8.311, 10.415], [0.084, 8.299, 10.44], [-0.059, 4.148, 10.48], [-4.08, 4.168, 10.523], [4.134, 8.274, 10.576], [-2.03, 8.402, 11.803], [-6.167, 3.946, 11.931], [-6.278, 8.197, 11.884], [2.044, 8.325, 12.002], [-2.053, 4.172, 11.997], [-6.802, 6.044, 13.272], [-2.892, 2.131, 13.333], [-1.626, 6.392, 13.36], [1.613, 6.122, 13.378], [-4.126, 8.401, 13.502], [-1.606, 10.214, 13.58], [-4.124, 5.402, 13.736], [-4.276, 11.47, 13.806], [-0.015, 6.313, 15.589], [-4.821, 3.474, 15.713], [-7.635, 5.131, 15.753], [-5.545, 9.126, 15.768], [-2.738, 7.706, 15.77], [-0.339, 9.061, 15.812], [0.345, 3.63, 15.931], [-2.05, 2.186, 15.948], [-2.466, 4.935, 15.991], [2.442, 7.756, 15.962], [-5.195, 6.354, 16.022], [-3.08, 10.501, 15.992], [-3.826, 5.67, 18.452], [-1.725, 9.808, 18.427], [-6.546, 7.033, 18.468], [-4.457, 11.199, 18.358], [-1.029, 4.265, 18.335], [1.016, 8.432, 18.292], [-6.211, 4.27, 18.108], [-4.136, 8.428, 18.145], [-0.653, 1.494, 18.25], [1.397, 5.661, 18.127], [-3.491, 2.9, 18.18], [-1.384, 7.036, 18.112], [-4.853, 3.603, 20.512], [-2.752, 7.74, 20.506], [-7.558, 4.943, 20.547], [-5.508, 9.145, 20.478], [-2.084, 2.211, 20.525], [0.003, 6.362, 20.413], [-3.097, 10.501, 20.837], [-5.165, 6.37, 20.872], [2.447, 7.757, 20.734], [0.357, 3.579, 20.786], [-0.339, 9.134, 20.782], [-2.417, 4.978, 20.785]]}, "structure_relaxed_in_r2scan": {"lattice_angstrom": [[4.154, 8.308, 0.0], [-8.308, 4.154, 0.0], [-2.157, -0.111, 39.697]], "species": ["Mg", "Mg", "Mg", "Mg", "Mg", "Mg", "Au", "Au", "Au", "Au", "Au", "Au", "Au", "As", "Au", "Au", "Au", "Au", "Mg", "Mg", "Mg", "Mg", "Mg", "Mg", "Mg", "As", "As", "As", "As", "As", "In", "In", "In", "In", "In", "As", "As", "As", "As", "As", "Ga", "Ga", "Ga", "Ga", "Ga", "As", "As", "As", "As", "As", "In", "In", "In", "In", "In", "As", "As", "As", "As", "As", "Ga", "Ga", "Ga", "Ga", "Ga", "As", "As", "As", "As", "As", "In", "In", "In", "In", "In", "As", "As", "As", "As", "As", "Ga", "Ga", "Ga", "Ga", "Ga", "As", "As", "As", "As", "As", "In", "In", "In", "In", "In", "As", "As", "As", "As", "As", "Ga", "Ga", "Ga", "Ga", "Ga", "As", "As", "As", "As", "As", "Mg", "Mg", "Mg", "Mg", "Mg", "Au", "Au", "Au", "Au", "Au", "Au", "Au", "Au", "Mg", "Mg", "Au", "Mg", "Mg", "Mg", "Mg", "Au", "Au", "Au", "Au", "Au", "Au", "Mg", "Mg", "Mg", "Mg", "Mg", "Mg", "Au", "Au", "Au", "Au", "Au", "Au", "Mg", "Mg", "Mg", "Mg", "Mg", "Mg"], "cartesian_positions_angstrom": [[-4.763, 9.947, -16.901], [-1.32, 3.013, -16.824], [-1.967, 8.535, -16.796], [-4.036, 4.39, -16.758], [-6.816, 5.782, -16.795], [0.762, 7.192, -16.792], [1.13, 4.442, -16.61], [3.201, 8.526, -16.576], [-2.344, 11.347, -16.517], [-4.404, 7.202, -16.493], [-1.6, 5.734, -16.399], [0.442, 9.93, -16.412], [-3.463, 9.342, -14.591], [-0.011, 2.296, -14.53], [2.191, 6.424, -14.581], [-5.4, 5.026, -14.481], [-2.631, 3.7, -14.418], [-0.609, 7.794, -14.416], [-5.888, 7.739, -14.215], [-3.734, 12.106, -14.053], [1.787, 9.182, -14.077], [-3.034, 6.508, -14.103], [-1.022, 10.568, -14.084], [-0.18, 5.042, -13.9], [-4.448, 9.588, -12.161], [-2.014, 8.325, -12.049], [-5.399, 4.19, -11.83], [2.868, 8.209, -11.852], [-2.878, 4.082, -11.816], [1.524, 4.232, -11.783], [-2.019, 1.986, -10.317], [-2.18, 6.265, -10.327], [-6.242, 6.271, -10.29], [-1.942, 10.401, -10.242], [1.9, 6.365, -10.185], [-4.156, 10.374, -8.722], [0.012, 2.07, -8.65], [-4.069, 2.016, -8.619], [-4.185, 6.278, -8.638], [-0.134, 6.248, -8.621], [-4.141, 4.158, -7.311], [-4.146, 8.342, -7.288], [0.003, -0.015, -7.313], [0.014, 4.138, -7.286], [-0.028, 8.296, -7.227], [-6.226, 4.149, -5.943], [2.085, 4.166, -5.924], [2.085, 8.293, -5.925], [-2.071, 4.155, -5.931], [-2.099, 8.314, -5.898], [-2.077, 10.385, -4.323], [-6.231, 6.231, -4.323], [2.077, 6.231, -4.323], [-2.077, 2.077, -4.323], [-2.077, 6.231, -4.323], [-4.154, 2.077, -2.726], [-4.154, 6.231, -2.726], [-4.154, 10.385, -2.726], [0.0, 2.077, -2.726], [0.0, 6.231, -2.726], [-4.154, 4.154, -1.363], [-4.154, 8.308, -1.363], [0.0, 0.0, -1.363], [0.0, 4.154, -1.363], [0.0, 8.308, -1.363], [-6.231, 4.154, 0.0], [2.077, 4.154, 0.0], [2.077, 8.308, 0.0], [-2.077, 4.154, 0.0], [-2.077, 8.308, 0.0], [-2.077, 10.385, 1.597], [-6.231, 6.231, 1.597], [2.077, 6.231, 1.597], [-2.077, 2.077, 1.597], [-2.077, 6.231, 1.597], [-4.154, 2.077, 3.195], [-4.154, 6.231, 3.195], [-4.154, 10.385, 3.195], [0.0, 2.077, 3.195], [0.0, 6.231, 3.195], [-4.154, 4.154, 4.557], [-4.154, 8.308, 4.557], [0.0, 0.0, 4.557], [0.0, 4.154, 4.557], [0.0, 8.308, 4.557], [-6.232, 4.152, 5.928], [2.075, 4.14, 5.916], [2.076, 8.302, 5.911], [-2.074, 4.152, 5.914], [-2.079, 8.32, 5.922], [2.068, 6.22, 7.511], [-2.091, 6.234, 7.514], [-2.064, 2.07, 7.515], [-6.248, 6.229, 7.545], [-2.073, 10.389, 7.552], [-0.012, 6.216, 9.108], [-4.123, 2.09, 9.117], [-4.179, 10.407, 9.12], [-4.156, 6.22, 9.125], [-0.014, 2.057, 9.15], [-4.168, 8.32, 10.434], [0.095, 8.297, 10.449], [-0.07, 4.151, 10.489], [-4.093, 4.158, 10.528], [4.142, 8.291, 10.568], [-2.017, 8.38, 11.805], [-6.179, 3.995, 11.921], [-6.271, 8.22, 11.865], [2.072, 8.34, 11.988], [-2.083, 4.17, 11.989], [-6.748, 6.084, 13.302], [-2.892, 2.118, 13.35], [-1.596, 6.397, 13.372], [1.616, 6.126, 13.375], [-4.111, 8.406, 13.519], [-1.595, 10.246, 13.555], [-4.075, 5.422, 13.721], [-4.274, 11.42, 13.789], [0.001, 6.313, 15.59], [-4.79, 3.478, 15.693], [-7.641, 5.118, 15.731], [-5.51, 9.122, 15.813], [-2.778, 7.72, 15.842], [-0.368, 9.06, 15.8], [0.373, 3.616, 15.964], [-2.058, 2.185, 15.961], [-2.452, 4.943, 16.004], [2.444, 7.758, 15.965], [-5.196, 6.34, 16.016], [-3.059, 10.508, 15.98], [-3.824, 5.677, 18.405], [-1.708, 9.806, 18.379], [-6.554, 7.031, 18.439], [-4.469, 11.188, 18.309], [-1.014, 4.253, 18.331], [1.017, 8.438, 18.298], [-6.218, 4.267, 18.092], [-4.139, 8.431, 18.181], [-0.649, 1.481, 18.252], [1.393, 5.663, 18.139], [-3.488, 2.903, 18.197], [-1.37, 7.03, 18.121], [-4.888, 3.616, 20.493], [-2.736, 7.729, 20.524], [-7.542, 4.92, 20.536], [-5.529, 9.134, 20.494], [-2.078, 2.203, 20.517], [-0.011, 6.358, 20.432], [-3.106, 10.487, 20.791], [-5.16, 6.366, 20.838], [2.449, 7.752, 20.695], [0.357, 3.562, 20.744], [-0.345, 9.14, 20.751], [-2.432, 4.964, 20.747]]}}], "notes_on_the_results": {"notes": ["in cells 1, 2 and 3 the two interfaces together are rich in the semiconductor's anions, as the search could choose among a face's endings and add atoms; a real contact with fewer to draw on could have another barrier", "at electron barriers under 0.17 eV the Fermi level is inside r²SCAN's own conduction band, whose electrons may hold the barrier up", "in all of its cells the two crystals have mixed, so the interface isn't abrupt: the barrier there is that of the mixed layer found, and not of the contact's own crystal and face, and the interface energy includes the heat of that reaction, as far as this thin cell and short search let it go", "the search could add or remove atoms at the chemical potentials given, as if from a reservoir, and the interface energy includes what that gained; had the two crystals been their only source, with pure elements left over or the alloy's proportions shifted, the same cells would give 1.31 J/m², or less if those elements reacted in turn", "along (001) this ordered alloy is a stack of pure planes, and the search tried only three of each face's four endings, so which parent compound's layer meets the contact, and a surplus of up to a plane, may come from that limit or from only a slight preference", "the calculated gap is 0.2 to 0.4 eV narrower than the measured one"]}, "run_times": ["structure search with the learned potential PET-MAD, 4 runs (149 to 168 atoms): 649 to 843 s each on 16 vCPUs (AMD EPYC).", "r²SCAN relaxation in our DFT code, 3 runs (154 to 168 atoms): 235 to 383 s each on 16 vCPUs (AMD EPYC, Intel Xeon).", "r²SCAN single point in our DFT code (160 atoms): 596 s on 60 vCPUs (AMD EPYC).", "r²SCAN single point in our DFT code, 2 runs (154 to 168 atoms): 274 to 414 s each on 60 vCPUs (AMD EPYC)."]}